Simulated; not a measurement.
{"formula": "Ti7Al6", "space_group": "R-3m", "property": "relaxed structure and formation energy", "method": {"name": "r²SCAN", "program": "dft", "known_error": "On alloys and other crystals with few anions or none in our tests, it missed measured formation enthalpies by 0.05 eV per atom and volumes by 1.5% on average. Its competing phases and elements may have used any of our builds. Put on one zero, their energies agreed within 0.13 meV per atom in nine of ten, but about one magnetic run in fifty ended in another state."}, "notes": ["A learned potential took the relaxation's first steps, and DFT finished it. No distortion of lower symmetry was looked for, except any that an order of spins or orbitals brings, so the crystal may be unstable against one.", "The hull is built from a list of measured and predicted phases of these elements, in the same method. Most of those were relaxed by a learned potential and then loosely by DFT, which in a few left the potential's cell as it was.", "In our tests the cohesive energies of 22 transition metals missed by 0.4 eV per atom on average, and a compound carries its elements' errors in proportion.", "The states at the Fermi level are averaged over about 0.1 eV.", "A label such as Ti1 counts that element's sites, in the structure's order.", "The formation energy is relative to ω-Ti (lower in r²SCAN than its usual form) and fcc Al.", "Our list of phases has no other structure of this formula, so none was compared.", "r²SCAN can give a metal moments that are too large, or that the real one lacks, and can choose the wrong order."], "structure": {"cell": {"a": 5.187, "c": 27.519}, "sites": [["Ti", "3a", 0, 0, 0], ["Ti", "6c", 0, 0, 0.1683], ["Ti", "6c", 0, 0, 0.3493], ["Ti", "6c", 0, 0, 0.4576], ["Al", "18h", 0.1652, 0.8348, 0.7457]], "relaxed_in": "r²SCAN", "before_relaxation": {"source": "a calculated one from the Open Quantum Materials Database", "space_group": "R-3m", "cell": {"a": 5.188, "c": 27.464}, "sites": [["Ti", "3a", 0, 0, 0], ["Ti", "6c", 0, 0, 0.1681], ["Ti", "6c", 0, 0, 0.3492], ["Ti", "6c", 0, 0, 0.4586], ["Al", "18h", 0.1651, 0.8349, 0.7456]]}}, "values": {"formation_energy_eV_per_atom": -0.35, "energy_above_hull_meV_per_atom": 71, "cohesive_energy_eV_per_atom": 4.53, "band_gap_eV": 0.0, "states_at_fermi_level_per_eV_per_atom": 0.59, "unenhanced_sommerfeld_coefficient_mJ_per_K2_per_mol_of_atoms": 1.4, "density_g_per_cm3": 3.86, "volume_Å3_per_atom": 16.44, "magnetic_order": "ferrimagnetic", "kind_of_order_is_decided_in_this_method": true, "net_moment_μB_per_formula_unit": 0.39, "dimensions_of_bonding": 3, "is_polar": false, "nearest_neighbours_Å": {"Ti–Ti": 2.33, "Al–Al": 2.57, "Ti–Al": 2.65}, "neighbours": {"Ti1": "6 Al at 2.65 Å and 6 Ti at 3.03 Å [icosahedron]", "Ti2": "6 Al (3 at 2.79 and 3 at 2.88 Å) and 9 Ti (3 at 3.00, 3 at 3.20 and 3 at 3.23 Å)", "Ti3": "7 Ti (1 at 2.98, 3 at 3.03 and 3 at 3.12 Å) and 9 Al (3 at 3.01 and 6 at 3.12 Å)", "Ti4": "8 Ti (1 at 2.33 and 7 at 2.98 to 3.23 Å) and 6 Al at 2.88 Å", "Al": "4 Al (2 at 2.57 and 2 at 2.62 Å) and 8 Ti at 2.65 to 3.12 Å [icosahedron]"}, "lowest_mixture_of_other_formulas": [{"formula": "TiAl", "space_group": "P4/mmm", "share_of_atoms": 0.846, "formation_energy_eV_per_atom": -0.444, "structure_is_from": "the Materials Project"}, {"formula": "Ti3Al", "space_group": "P6_3/mmc", "share_of_atoms": 0.154, "formation_energy_eV_per_atom": -0.296, "structure_is_from": "the Materials Project"}], "energy_above_that_mixture_meV_per_atom": 71}, "run_times": {"relaxation_and_ground_state": ["The learned potential PET-MAD, first guess at the structure, which DFT may not use (13 atoms): 16 s on 4 vCPUs (Intel Xeon).", "r²SCAN single point (13 atoms, 49 k-points, spin-polarised): 38 s on 4 vCPUs (Intel Xeon).", "r²SCAN single point, 6 runs (26 atoms, 128 k-points, spin-polarised, light settings): 34 to 90 s each on 16 vCPUs, summing to 5.8 min.", "r²SCAN relaxation (13 atoms, 196 k-points, spin-polarised, 6 steps): 20 s on 16 vCPUs (AMD EPYC).", "r²SCAN single point (13 atoms, 256 k-points, light settings): 17 s on 4 vCPUs (Intel Xeon).", "r²SCAN single point, 17 runs (spin-polarised): from 5 s (13 atoms, 256 k-points, light settings) to 21 s (26 atoms, 128 k-points, light settings) on 16 vCPUs (AMD EPYC), summing to 3.0 min.", "r²SCAN single point with band energies (13 atoms, 500 k-points, bands at 150 k-points, spin-polarised): 3 s on one H100 GPU.", "Together these used 2.5 vCPU-hours and 3 s of an H100."]}}